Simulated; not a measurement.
{"formula": "Fr2VBr6", "space_group": "I4/mmm", "property": "electric field gradients and quadrupole couplings", "method": {"name": "r²SCAN+U+rVV10 (U = 1 eV on V)", "program": "dft", "known_error": "In our tests on 74 crystals, none a known magnet or with a U, 83 quadrupole couplings lay typically 10% from the measured ones, but small ones can be far off, and in four salts with nearly degenerate d orbitals Fe's Mössbauer splittings were mostly 1.6 to 3 times too large."}, "notes": ["The gradients are for atoms at rest. Vzz is the tensor's principal value of largest size. A coupling is the size of eQVzz/h, for the isotope's tabulated quadrupole moment Q (Stone, IAEA, INDC(NDS)-0833, 2021). A site's number counts its element's sites in the structure's order.", "We haven't compared a gradient at Fr with measurement, so the known error doesn't cover it.", "The gradients are those of the magnetic state, whose order, uneven filling of the orbitals or slight distortion can give a site a gradient or an asymmetry that the structure's symmetry forbids. Where it makes a site's atoms differ, the largest is given. An NQR line leaves out the hyperfine field of that order, which would split it.", "The values leave out spin–orbit coupling.", "The remaining notes are on the crystal's structure and ground state.", "Nearly all the compounds of Fr from which the hull is built are copies of like elements' compounds, so a missing competing phase is likelier than usual.", "In our tests on five chlorides and bromides, the gap in r²SCAN with a U was up to 1.5 eV too narrow.", "r²SCAN+U+rVV10 can choose the wrong magnetic order, or give one to a crystal that really has none.", "A U can give moments to a compound with one d electron that really has none, as it does the metal SrVO₃, and VO₂, whose ions really pair.", "With a U, an order of the d orbitals can distort a crystal far more than it really does."], "caution": "The crystal's structure or ground state is in some doubt; see the notes after the results.", "values": {"sites": {"Fr": {"Vzz_1e21_V_per_m2": -3.19, "asymmetry": 0.37}, "V": {"Vzz_1e21_V_per_m2": 9.11, "asymmetry": 0.05, "isotope": "51V", "quadrupole_coupling_size_MHz": 11.5, "highest_NQR_line_MHz": 2.45}, "Br1": {"Vzz_1e21_V_per_m2": 25.6, "asymmetry": 0.33, "Vzz_axis": "along c (towards a neighbouring V)", "isotope": "79Br", "quadrupole_coupling_size_MHz": 191, "highest_NQR_line_MHz": 97.3}, "Br2": {"Vzz_1e21_V_per_m2": 25.3, "asymmetry": 0.16, "Vzz_axis": "at right angles to c (towards a neighbouring V)", "isotope": "79Br", "quadrupole_coupling_size_MHz": 189, "highest_NQR_line_MHz": 94.7}}}, "structure": {"cell": {"a": 7.529, "c": 10.839}, "sites": [["Fr", "4d", 0, 0.5, 0.25], ["V", "2a", 0, 0, 0], ["Br", "4e", 0, 0, 0.2317], ["Br", "8h", 0.2335, 0.2335, 0]], "relaxed_in": "r²SCAN+U+rVV10 (U = 1 eV on V)", "starting_structure": "a guess, made by putting other elements into another crystal's structure, with its cell estimated from like compounds, by learned potentials and a fit to DFT's volumes"}, "ground_state": {"method": "r²SCAN+U+rVV10", "program": "dft", "energy_above_hull_meV_per_atom": 5, "magnetic_order": "ferromagnetic", "kind_of_order_is_decided_in_this_method": false}, "notes_on_the_results": {"notes": ["By Löwdin's projections, Br1's p orbital along the axis of Vzz holds 1.67 electrons, and the two across it 1.91 each on average; Br2's p orbital along the axis of Vzz holds 1.66 electrons, and the two across it 1.89 each on average. These counts move charge from anions to cations, so they compare only between sites with like neighbours, and to about 0.03 electron. In our tests such counts followed large changes of a gradient, but not always those of about 10%.", "The remaining notes are on the crystal's structure and ground state.", "The crystal's relaxation began in space group Fm-3m with 9 atoms in the primitive cell, and didn't keep that symmetry.", "The magnetic order is undecided, since the lowest states are too close to rank with confidence. The spins lie 7.5 Å or more apart and hardly couple, so they would be paramagnetic at all but the lowest temperatures.", "The gap depends on the order: in r²SCAN+U+rVV10 and on the same k-points, another state, with opposed spins and no net moment, has a gap that is 0.15 eV wider.", "The electrons with a U may settle in several states, and this is the lowest that a search found in this cell."]}, "run_times": {"this_property": ["r²SCAN+U+rVV10 single point with electric field gradients (9 atoms, 128 k-points, spin-polarised): 24 s on 16 vCPUs (Intel Xeon).", "r²SCAN+U+rVV10 single point (9 atoms, 128 k-points, spin-polarised): 12 s on 16 vCPUs (AMD EPYC).", "Together these used 9.6 vCPU-minutes."]}}